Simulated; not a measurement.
{"series": "Ions by the loss of X from As(NH2)X2, in the gas", "what_changes": "the ligand X", "about": "These values are gathered from the members' own records, and the series may have further members that aren't given here. A pair of members is compared in the methods that have both. The methods disagree on it if two put it in opposite orders, each by more than any stated margin, and it's otherwise too close to tell if one is within that margin. Signs are counted likewise. A percentage is null where the mean size is within the margin. Agreement between methods doesn't show that they're right.", "quantities": [{"quantity": "the threshold at 0 K of dissociative attachment, with the electron on what is lost, in eV", "methods_and_checks": ["A threshold is the least energy that an electron has to bring for the parts at rest, with no barrier or resonance calculated, and a negative one means that the step gives out energy. Single points in PySCF, in a triple-zeta basis with diffuse functions (quadruple zeta for CCSD(T)), on ωB97X-D3(BJ) structures, with a shared spin–orbit shift and, unless the value is vertical, zero-point energy. A member may never have been made. Each ion has the lowest form that any start reached. Other isomers weren't searched for, and may lie lower. Thresholds of attachment aren't checked against measurements."], "members": [{"member": "e⁻ + AsH2(NH2) → AsH(NH2) + H⁻ (X = H)", "ωB97M-V": 2.1, "PBE0-D3(BJ)": 2.2, "r²SCAN-D4": 2.11, "B2GP-PLYP-D3(BJ)": 2.29, "CCSD(T)": 2.18}, {"member": "e⁻ + As(NH2)(NHtBu)2 → As(NH2)(NHtBu) + NHtBu⁻ (X = NHtBu, tert-butylamido)", "ωB97M-V": 2.04, "PBE0-D3(BJ)": 2.04, "r²SCAN-D4": 1.88, "B2GP-PLYP-D3(BJ)": 2.03}, {"member": "e⁻ + As(NH2)(OtBu)2 → As(NH2)(OtBu) + OtBu⁻ (X = OtBu, tert-butoxo)", "ωB97M-V": 1.5, "PBE0-D3(BJ)": 1.44, "r²SCAN-D4": 1.36, "B2GP-PLYP-D3(BJ)": 1.5}], "agreement": {"margin": 0.05, "all methods": {"on_each_member's_sign": {"agree": 3, "disagree": 0}, "on_each_pair's_order": {"agree": 3, "disagree": 0}}, "PBE0-D3(BJ) against ωB97M-V": {"on_each_member's_sign": {"agree": 3, "disagree": 0}, "on_each_pair's_order": {"agree": 3, "disagree": 0}, "mean_difference": 0.0133, "mean_absolute_difference_as_percent_of_the_mean_size": 2.8, "mean_absolute_difference_in_changes_between_members_as_percent_of_their_mean_size": 26.7}, "r²SCAN-D4 against ωB97M-V": {"on_each_member's_sign": {"agree": 3, "disagree": 0}, "on_each_pair's_order": {"agree": 3, "disagree": 0}, "mean_difference": -0.0967, "mean_absolute_difference_as_percent_of_the_mean_size": 5.5, "mean_absolute_difference_in_changes_between_members_as_percent_of_their_mean_size": 28.3}, "B2GP-PLYP-D3(BJ) against ωB97M-V": {"on_each_member's_sign": {"agree": 3, "disagree": 0}, "on_each_pair's_order": {"agree": 3, "disagree": 0}, "mean_difference": 0.06, "mean_absolute_difference_as_percent_of_the_mean_size": 3.5, "mean_absolute_difference_in_changes_between_members_as_percent_of_their_mean_size": 33.3}}}, {"quantity": "the threshold at 0 K of dissociative ionisation, in eV", "methods_and_checks": ["A threshold is the least energy that an electron has to bring for the parts at rest, with no barrier or resonance calculated, and a negative one means that the step gives out energy. Single points in PySCF, in a triple-zeta basis with diffuse functions (quadruple zeta for CCSD(T)), on ωB97X-D3(BJ) structures, with a shared spin–orbit shift and, unless the value is vertical, zero-point energy. A member may never have been made. Each ion has the lowest form that any start reached. Other isomers weren't searched for, and may lie lower. The check that follows covers only the members that are marked as within it. On 16 measured thresholds of dissociative ionisation (of halomethanes, three hydrides and three carbonyls), ωB97M-V is off by a mean of 0.25 eV (2.1%), which passes the limit of 3% that was set beforehand, as do its trends."], "members": [{"member": "e⁻ + AsH2(NH2) → AsH(NH2)⁺ + H + 2 e⁻ (X = H)", "ωB97M-V": 10.22, "PBE0-D3(BJ)": 10.24, "r²SCAN-D4": 10.3, "B2GP-PLYP-D3(BJ)": 10.14, "CCSD(T)": 10.24}, {"member": "e⁻ + As(NH2)(NHtBu)2 → As(NH2)(NHtBu)⁺ + NHtBu + 2 e⁻ (X = NHtBu, tert-butylamido)", "ωB97M-V": 8.66, "PBE0-D3(BJ)": 8.56, "r²SCAN-D4": 8.41, "B2GP-PLYP-D3(BJ)": 8.59}, {"member": "e⁻ + As(NH2)(OtBu)2 → As(NH2)(OtBu)⁺ + OtBu + 2 e⁻ (X = OtBu, tert-butoxo)", "ωB97M-V": 9.57, "PBE0-D3(BJ)": 9.44, "r²SCAN-D4": 9.37, "B2GP-PLYP-D3(BJ)": 9.57}], "agreement": {"margin": 0.05, "all methods": {"on_each_member's_sign": {"agree": 3, "disagree": 0}, "on_each_pair's_order": {"agree": 3, "disagree": 0}}, "PBE0-D3(BJ) against ωB97M-V": {"on_each_member's_sign": {"agree": 3, "disagree": 0}, "on_each_pair's_order": {"agree": 3, "disagree": 0}, "mean_difference": -0.07, "mean_absolute_difference_as_percent_of_the_mean_size": 0.9, "mean_absolute_difference_in_changes_between_members_as_percent_of_their_mean_size": 9.6}, "r²SCAN-D4 against ωB97M-V": {"on_each_member's_sign": {"agree": 3, "disagree": 0}, "on_each_pair's_order": {"agree": 3, "disagree": 0}, "mean_difference": -0.123, "mean_absolute_difference_as_percent_of_the_mean_size": 1.9, "mean_absolute_difference_in_changes_between_members_as_percent_of_their_mean_size": 21.2}, "B2GP-PLYP-D3(BJ) against ωB97M-V": {"on_each_member's_sign": {"agree": 3, "disagree": 0}, "on_each_pair's_order": {"agree": 3, "disagree": 0}, "mean_difference": -0.05, "mean_absolute_difference_as_percent_of_the_mean_size": 0.5, "mean_absolute_difference_in_changes_between_members_as_percent_of_their_mean_size": 5.1}}}, {"quantity": "the threshold at 0 K of dissociative attachment, with the electron on what remains, in eV", "methods_and_checks": ["A threshold is the least energy that an electron has to bring for the parts at rest, with no barrier or resonance calculated, and a negative one means that the step gives out energy. Single points in PySCF, in a triple-zeta basis with diffuse functions (quadruple zeta for CCSD(T)), on ωB97X-D3(BJ) structures, with a shared spin–orbit shift and, unless the value is vertical, zero-point energy. A member may never have been made. Each ion has the lowest form that any start reached. Other isomers weren't searched for, and may lie lower. Thresholds of attachment aren't checked against measurements."], "members": [{"member": "e⁻ + AsH2(NH2) → AsH(NH2)⁻ + H (X = H)", "ωB97M-V": 2.09, "PBE0-D3(BJ)": 2.08, "r²SCAN-D4": 2.1, "B2GP-PLYP-D3(BJ)": 2.09, "CCSD(T)": 2.09}, {"member": "e⁻ + As(NH2)(NHtBu)2 → As(NH2)(NHtBu)⁻ + NHtBu (X = NHtBu, tert-butylamido)", "ωB97M-V": 2.02, "PBE0-D3(BJ)": 1.99, "r²SCAN-D4": 1.85, "B2GP-PLYP-D3(BJ)": 2.07}, {"member": "e⁻ + As(NH2)(OtBu)2 → As(NH2)(OtBu)⁻ + OtBu (X = OtBu, tert-butoxo)", "ωB97M-V": 2.43, "PBE0-D3(BJ)": 2.34, "r²SCAN-D4": 2.31, "B2GP-PLYP-D3(BJ)": 2.54}], "agreement": {"margin": 0.05, "all methods": {"on_each_member's_sign": {"agree": 3, "disagree": 0}, "on_each_pair's_order": {"agree": 2, "disagree": 0, "too_close_to_tell": 1}}, "PBE0-D3(BJ) against ωB97M-V": {"on_each_member's_sign": {"agree": 3, "disagree": 0}, "on_each_pair's_order": {"agree": 3, "disagree": 0}, "mean_difference": -0.0433, "mean_absolute_difference_as_percent_of_the_mean_size": 2.0, "mean_absolute_difference_in_changes_between_members_as_percent_of_their_mean_size": 19.5}, "r²SCAN-D4 against ωB97M-V": {"on_each_member's_sign": {"agree": 3, "disagree": 0}, "on_each_pair's_order": {"agree": 3, "disagree": 0}, "mean_difference": -0.0933, "mean_absolute_difference_as_percent_of_the_mean_size": 4.6, "mean_absolute_difference_in_changes_between_members_as_percent_of_their_mean_size": 43.9}, "B2GP-PLYP-D3(BJ) against ωB97M-V": {"on_each_member's_sign": {"agree": 3, "disagree": 0}, "on_each_pair's_order": {"agree": 2, "disagree": 0, "too_close_to_tell": 1}, "mean_difference": 0.0533, "mean_absolute_difference_as_percent_of_the_mean_size": 2.4, "mean_absolute_difference_in_changes_between_members_as_percent_of_their_mean_size": 26.8}}}]}